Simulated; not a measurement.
{"formula": "La4RuAg", "space_group": "F-43m", "property": "orbital make-up of the electronic states", "method": {"name": "r²SCAN, with Löwdin's projections of the states", "program": "our DFT code", "known_error": "In our tests on 61 crystals, our DFT code and VASP agreed within 0.05 eV on a centre and 1 point on a share nine times in ten, but another choice of orbitals often changes a share by 10 to 60% of itself, and typically moves a centre by 0.1 eV, or by 0.3 for an early metal's d and 0.7 for a metal's p."}, "notes": ["Our DFT code projects the states on free atoms' orbitals, made orthogonal by Löwdin's method, and our own script averages over energy, so counts and shares are approximate.", "A shell's centre is the mean energy of the middle 80% of its filled states, over all its element's atoms, and its marks are the means around their 10% and 90% points. Its count includes its share of the bonds, so a formally empty shell has one too.", "Energies are from the Fermi level, and states are counted down to −12 eV, or −17 for La 5d. A shell may have gaps between its marks, so its centre is a mean and needn't be a level. Weight in a distant band can pull a mark far out, and the centre too.", "Densities of states are of both spins, and are converged to about 5%, except beside narrow peaks and in dips. Those at the Fermi level are averaged over about 0.1 eV, so beside a steep edge they take in its tail.", "The rest of the states lies in shells that aren't named, such as most elements' outer s, or in no orbital, as between the atoms. Most metals' empty p shells aren't projected on, so their neighbours' counts and shares take in part of that weight.", "The d shell of La is wide enough to take in part of the neighbours' states, so its weight in the filled states and at the Fermi level can be too high.", "The f shell of La is empty in the free atom, so its count is mixed in from other states, and its weight in the filled states and at the Fermi level depends much on the projection."], "values": {"filled_shells": {"La 5d": {"electrons_per_atom": 2.2, "centre_eV": -1.49, "lower_mark_eV": -3.1, "upper_mark_eV": -0.3}, "La 4f": {"electrons_per_atom": 0.2, "centre_eV": -1.4, "lower_mark_eV": -2.7, "upper_mark_eV": -0.2}, "Ru 4d": {"electrons_per_atom": 7.3, "centre_eV": -2.17, "lower_mark_eV": -2.7, "upper_mark_eV": -1.3}, "Ag 4d": {"electrons_per_atom": 9.8, "centre_eV": -4.67, "lower_mark_eV": -5.1, "upper_mark_eV": -4.2}}, "states_at_the_fermi_level_per_eV_per_atom": 0.92, "mean_states_per_eV_per_atom_in_ranges_from_the_fermi_level": {"−1.5 to 0 eV": 0.78, "−0.3 to 0 eV": 0.83, "0 to 0.3 eV": 1.1, "0 to 1.5 eV": 1.34}, "shares_at_the_fermi_level_percent": {"La 5d": 69, "Ru 4d": 8, "La 4f": 6, "Ag 4d": 1, "the rest": 16}, "states_at_the_fermi_level_per_eV_per_atom_of_its_element": {"La 5d": 0.95, "La 4f": 0.085, "Ru 4d": 0.44, "Ag 4d": 0.067}}, "structure": {"cell": {"a": 14.079}, "sites": [["La", "16e", 0.0982, 0.0982, 0.0982], ["La", "24f", 0.3091, 0, 0], ["La", "24g", 0.5612, 0.25, 0.25], ["Ru", "16e", 0.8862, 0.8862, 0.8862], ["Ag", "16e", 0.3281, 0.3281, 0.3281]], "relaxed_in": "r²SCAN", "starting_structure": "a calculated one from the Alexandria database"}, "ground_state": {"method": "r²SCAN", "program": "our DFT code", "energy_above_hull_meV_per_atom": 19, "magnetic_order": "none"}, "notes_on_the_results": {"notes": ["Within 1.5 eV of the Fermi level the density of states, per eV and atom and averaged over about 0.1 eV, is highest (2.01) at the upper end of that range. Within 1.5 eV of the Fermi level it is lowest (0.39) at −1.35 eV."]}, "run_times": {"this_property": ["Our DFT code, r²SCAN single point with density of states (24 atoms, 5×5×5 k-mesh, 8×8×8 k-mesh for the density of states): 1.9 min on 16 vCPUs (AMD EPYC)."]}}